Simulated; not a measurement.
{"fragment": "CH3", "formula": "CH3", "covered_by": "CH3*, 8 in the cell, or 7.9 a nm²", "face": "Rh(111)", "about": "Part of a network of reactions for the thermal atomic layer deposition of Rh on itself. The slab was cut from the crystal at rev-vdW-DF2's lattice (a = 3.811 Å), and is 6.6 Å thick, with its lowest 50% of atoms held. In rev-vdW-DF2's tests of this slab with Cl, CO and an adatom, a finer k-mesh than the energies' moved an energy of adsorption by up to 0.01 eV (0.6%), a wider cell (where the site was the same) by 0.04 eV (2.1%), and more held layers by 0.06 eV (3.0%), where the percentages are of those energies' mean size. The clean slab has no moment in rev-vdW-DF2, but r²SCAN+rVV10 has a magnetic state that is 3 meV an atom lower, which isn't used.", "method": "Plane-wave PAW DFT in our DFT code. rev-vdW-DF2 made the structures and vibrations, from starts that learned potentials proposed, and r²SCAN+rVV10, optB88-vdW and RPBE are single points on those structures. optB88-vdW is close kin to rev-vdW-DF2, so their agreement shows little. RPBE has no dispersion, so it binds large fragments too weakly, to the slab and to each other. A star marks what is adsorbed. Energies are electronic, with no zero-point energy unless they say so. PET-MAD ran with D3 dispersion. The slab is Rh64, with its lowest 32 atoms held, in a cell of 1.01 nm² by 22.5 Å, with a dipole correction. Its k-mesh is 2×2 shifted for structures and 3×3 shifted for energies, which are extrapolated from a Gaussian smearing of 0.2 eV. Each energy had a search for lower electronic states. rev-vdW-DF2's also tested for a magnet, and the other methods have spin only where it found one. In a bond or a structure the slab's atoms are marked (s) and the layer's (l), and z is from the slab's highest atom under the layer alone. Atoms count as bonded within 1.22 times the sum of their covalent radii plus 0.1 Å, and hollows of different stacking aren't told apart. Wavenumbers are with the slab held still, so by the reduced mass the stretch of a bond to one of its atoms is too low, by up to about half where that atom is much the lighter. The layer is held still too, so the stretch of a heavy atom's bond to one of its light atoms can be several times too low. The layer's copies are spectators, and whatever the equation names is added to them. Every structure has that same count, which stay whole on the slab but are arranged anew, and its energy is taken against the layer alone, as its own search arranged it, which needn't be the lowest way. What is added can squeeze the spectators into the rest of a small cell, which can cost more than on a wide face at this coverage. Only a metal atom that is added, bare or in a complex, may bond to spectators, and not if one of its ligands is their like. Any other bond to one counts as another species, and so as another step. Whether such a layer would form, or last at a process's temperature, isn't tested here.", "the_layer_alone_in_rev-vdW-DF2": {"copies_by_their_bonds": {"C to 1 Rh": 4, "C to 3 Rh": 4}}, "known_errors": ["Against 9 binding energies of H, O and small molecules on Ru, Rh and Ir, derived from measurements, the mean absolute error was 0.33 eV (29% of the mean size) in rev-vdW-DF2, 0.49 (43%) in r²SCAN+rVV10, 0.33 (29%) in optB88-vdW and 0.29 (25%) in RPBE. In rev-vdW-DF2, all of them were too strong. RPBE's error is mostly that of NH₃ and two alkanes, which it binds too weakly or not at all. In rev-vdW-DF2, 7 differences between them of over 0.2 eV (0.61 on average) were 25% off, and 100% had the right sign. So rev-vdW-DF2 missed our pass mark (0.2 eV and 25%, with differences under 50% off and 85% right in sign). Trends between faces are barely tested. No measured case had a halogen, a precursor or a large ligand, or was on Mo or a compound.", "That check is of clean faces. Among spectators only two values were checked, water's binding among O on Ru and CO's barrier to burning among O on Rh (with 0.44 of a layer, against the measured 0.5), and the mean absolute error was 0.18 eV (20% of the mean size) in rev-vdW-DF2, 0.33 (37%) in r²SCAN+rVV10, 0.18 (21%) in optB88-vdW and 0.27 (30%) in RPBE. These are too few for a pass.", "A lower arrangement may exist. A fragment that is no step's reactant has seldom had such a start.", "Of 161 random states and tops on covered faces, a search twice as long from another seed found one lower by over 0.1 eV for 29 (18%), by 1.12 eV at most, and only a higher one for 25. It found one for 1 of the 2 that had none.", "In 14 random cases with no spin in the narrower cells, VASP's r²SCAN+rVV10 gave the saddles' heights over their two ends within 0.008 eV of this program's on average (1.0% of their mean size), and 0.04 eV at worst."], "search": "The learned potential PET-MAD relaxed 72 starts, and then 32 changes to the lowest. Some were set aside, as a spectator broke up (17 starts); a spectator rose out of contact with the slab (6 starts). Another learned potential relaxed the lowest again. DFT relaxed 6 of the proposed structures.", "reaction": "CH3(g) → CH3*", "its_energy_eV": {"covered": {"rev-vdW-DF2": -1.18, "r²SCAN+rVV10": -1.06, "optB88-vdW": -1.3, "RPBE": -0.41, "range": "0.89 eV, 90% of their mean size (0.24 eV without RPBE)", "signs": "agree"}, "clean": {"rev-vdW-DF2": -2.13, "r²SCAN+rVV10": -2.13, "optB88-vdW": -1.99, "RPBE": -1.41}}, "rise_from_the_clean_face_eV": {"rev-vdW-DF2": 0.95, "r²SCAN+rVV10": 1.08, "optB88-vdW": 0.69, "RPBE": 1.0, "range": "0.39 eV, 42% of their mean size (0.39 eV without RPBE)", "signs": "agree"}, "in_rev-vdW-DF2": {"bonded": "C to 1 Rh", "bonded_on_the_clean_face": "C to 3 Rh", "bonds_to_the_slab_Å": {"C1–Rh(s)": [2.1]}, "own_bonds_Å": {"C1–H2": 1.09, "C1–H3": 1.09, "C1–H4": 1.1}, "bader_charge_e": -0.16, "bader_charges_e": {"C1": -0.15, "H2": 0.01, "H3": 0.01, "H4": -0.02}, "work_function_eV": {"the_layer_alone": 4.34, "with_it": 4.54}, "wavenumbers_cm-1": "214 244 283 434 642 667 1109 1385 1399 2956 3047 3095", "to_the_nearest_spectators_Å": ["H3–H(l) 1.81", "H4–H(l) 2.09", "H3–H(l) 2.14"], "structure_Å": "C1 0.00 0.00 2.04; H2 1.02 0.05 2.43; H3 -0.63 0.75 2.52; H4 -0.41 -1.00 2.26; Rh(s) 0.01 0.49 0.00; H(l) -1.06 2.51 2.55; H(l) -1.77 -2.57 2.09; H(l) -2.74 1.11 2.53"}, "run_times": ["a search for a fragment's layers with the learned potential PET-MAD (120 atoms): 3,478 s on 16 vCPUs (AMD EPYC).", "anneals by molecular dynamics, and relaxations with a learned potential, and not DFT, 2 runs (96 to 100 atoms): 101 to 107 s each on one shared H100.", "relaxations with a learned potential, and not DFT, 3 runs (96 to 100 atoms): 2 s each on one shared H100.", "rev-vdW-DF2 relaxation of a slab in our DFT code, 15 runs (96 to 100 atoms): 35 to 152 s each on 16 vCPUs (AMD EPYC, Intel Xeon).", "rev-vdW-DF2 single point on a slab in our DFT code, with a search for lower electronic states, 5 runs (96 to 100 atoms): 74 to 362 s each on 16 vCPUs (AMD EPYC, Intel Xeon).", "a search for a fragment's poses with the learned potential PET-MAD (68 atoms): 104 s on 16 vCPUs (AMD EPYC).", "a search for a fragment's poses among spectators with the learned potential PET-MAD (100 atoms): 653 s on 16 vCPUs (Intel Xeon).", "r²SCAN+rVV10 single point on a slab in our DFT code, with a search for lower electronic states, 2 runs (96 to 100 atoms): 121 to 224 s each on 16 vCPUs (AMD EPYC, Intel Xeon).", "optB88-vdW single point on a slab in our DFT code, with a search for lower electronic states, 2 runs (96 to 100 atoms): 52 to 113 s each on 16 vCPUs (AMD EPYC, Intel Xeon).", "RPBE single point on a slab in our DFT code, with a search for lower electronic states, 2 runs (96 to 100 atoms): 34 to 35 s each on 16 vCPUs (AMD EPYC).", "rev-vdW-DF2 force constants of an adsorbate by finite differences in our DFT code (100 atoms): 351 s on 16 vCPUs (AMD EPYC)."]}